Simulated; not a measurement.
{"formula": "Ti5Co6Ga", "space_group": "Immm", "property": "magnetocrystalline anisotropy and orbital moments", "method": {"name": "r²SCAN with spin–orbit coupling, in the projected form, by second variation, summed by tetrahedra, without the spins' canting", "program": "dft", "known_error": "On 20 ferromagnetic metals in our tests, given their measured structures and orders, it had the measured easy direction for 16 and the anisotropy constant within a factor of two for 10, but another order can reverse its sign. r²SCAN has no unique form for spins that can tilt. On 60 random magnets with small cells, in the DFT code but with smearing, older PAW data and coarser k-meshes, the spin–orbit part in its multicollinear form, which we trust less, differed from the projected form's by a median of 21%, and had the other sign for 6."}, "notes": ["The anisotropy field is 2K/M, the magnetic hardness is √(K/μ₀M²), and the bound on the energy product is for a coercivity as large as that field.", "The anisotropy is for 0 K, and includes the dipolar energy. We haven't tested the orbital moments against measurements.", "An element's sites are numbered as they come in the structure.", "The remaining notes are on the crystal's structure and ground state.", "r²SCAN puts the magnetic metals Cr, Fe and Co too low in energy beside many of their compounds, so one that has been made can seem unstable, most of all where that element is among its competing phases.", "r²SCAN can give a metal moments that are too large, or that the real one lacks, and can choose the wrong order."], "structure": {"cell": {"a": 4.185, "b": 5.941, "c": 12.567}, "sites": [["Ti", "2a", 0, 0, 0], ["Ti", "4i", 0, 0, 0.3393], ["Ti", "4j", 0.5, 0, 0.1684], ["Co", "4h", 0, 0.2597, 0.5], ["Co", "8l", 0, 0.2458, 0.1695], ["Ga", "2d", 0.5, 0, 0.5]], "relaxed_in": "r²SCAN", "starting_structure": "a calculated one from the Alexandria database"}, "values": {"anisotropy_constant_MJ_per_m3": 0.028, "anisotropy_energy_meV_per_magnetic_atom": 0.0046, "easy_axis": "b", "hard_axis": "c", "direction_is_clear_of_the_k_point_error": true, "anisotropy_field_T": 0.2, "magnetic_hardness_parameter": 0.52, "bound_on_the_energy_product_kJ_per_m3": 27, "spin_magnetisation_T": 0.37, "orbital_moments_μB": {"spins along b": {"Ti1": -0.012, "Ti2": -0.012, "Ti3": -0.013, "Co1": 0.036, "Co2": 0.039}, "spins along a": {"Ti1": -0.011, "Ti2": -0.011, "Ti3": -0.012, "Co1": 0.039, "Co2": 0.037}}}, "ground_state": {"method": "r²SCAN", "program": "dft", "energy_above_hull_meV_per_atom": 13, "magnetic_order": "ferromagnetic"}, "notes_on_the_results": {"notes": ["Spin–orbit coupling is added to the collinear state by second variation. In r²SCAN the spin moments within atomic spheres are Ti1 −0.25, Ti2 −0.27, Ti3 −0.34, Co1 1.25, Co2 1.32 μB. The magnetic atoms are taken to be those of Co1 and Co2.", "The easiest direction is b. Spins along a cost 0.0046 meV per magnetic atom more, and along c, the hardest, 0.0074. The barrier between the first two is K = 0.0284 MJ/m³, to within about 0.0012 from the k-points and how they are summed.", "In meV per magnetic atom, the energy along a less that along b is made of +0.0041 from spin–orbit coupling in second variation with smearing, +0.0003 from removing the smearing and +0.0003 from the dipolar fields between the atoms (without a sample's shape). Half the change in each element's spin–orbit energy is Ti +0.0016, Co +0.0025, Ga −0.0001. That splits what two elements cause together equally between them, and would add up to the first part if second order were exact.", "Orbital moments are means over a site's atoms, projected on orthogonalised (Löwdin) atomic orbitals, in second variation, and positive where parallel to the atom's spin.", "The dipolar part is summed over the spin density of the run without spin–orbit coupling. It leaves out each atom's field on itself, taking an atom to be all the points that lie nearest to it. With touching spheres as the atoms, it would be +0.0004 meV per magnetic atom, in place of +0.0003.", "In its projected form, r²SCAN sees the spin density only along the direction that is being tested, so a tilt of the spins away from that direction has no exchange field. Symmetry lets the spins cant when they lie along some of these directions. The projected form leaves out the energy of that canting, which can exceed the whole anisotropy, and reverse its sign.", "The finest k-mesh has 1,944 points. The directions' energies are summed on it by tetrahedra, which have no smearing but converge more slowly with the k-mesh. The density, the spin and orbital moments and the elements' shares have a Gaussian smearing of 0.1 eV. The PAW data and the cutoff, of 561 eV, are the defaults of the DFT code."]}, "run_times": {"this_property": ["r²SCAN single point (12 atoms, 243 k-points, spin-polarised): 36 s on 8 vCPUs (Intel Xeon).", "NumPy and SciPy, dipolar sum over the spin density: 8 s on 8 vCPUs (Intel Xeon).", "r²SCAN single point with force-theorem magnetic anisotropy, continued from the converged state (12 atoms, 243 k-points, 1,944-point k-mesh for the non-self-consistent bands, spin-polarised): 5.7 min on 8 vCPUs (Intel Xeon).", "Together these used 52 vCPU-minutes."]}}